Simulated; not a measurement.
{"formula": "SrAl2O4", "space_group": "P2_1", "property": "band gap", "method": {"name": "HSE06, without phonons or spin–orbit coupling, but for the values that name the coupling", "program": "dft"}, "notes": ["Coordinates of k are in the reciprocal axes of the conventional cell."], "structure": {"cell": {"a": 5.163, "b": 8.809, "c": 8.446, "beta": 93.5}, "sites": [["Sr", "2a", 0.1991, 0, 0.0302], ["Sr", "2a", 0.2515, 0.993, 0.4898], ["Al", "2a", 0.2001, 0.3229, 0.3199], ["Al", "2a", 0.2224, 0.3247, 0.7081], ["Al", "2a", 0.2711, 0.6547, 0.2001], ["Al", "2a", 0.2882, 0.6619, 0.8099], ["O", "2a", 0.0626, 0.1983, 0.8284], ["O", "2a", 0.0977, 0.8275, 0.7941], ["O", "2a", 0.1015, 0.5092, 0.7323], ["O", "2a", 0.1182, 0.275, 0.513], ["O", "2a", 0.344, 0.5027, 0.3283], ["O", "2a", 0.3537, 0.6064, 0.0082], ["O", "2a", 0.4085, 0.1769, 0.2686], ["O", "2a", 0.4367, 0.8218, 0.264]], "relaxed_in": "r²SCAN", "starting_structure": "a measured one from the Crystallography Open Database"}, "values": {"band_gap_eV": 5.95, "gap_type": "indirect", "valence_top_at": "zone-boundary point k = (0.5, 0, 0)", "conduction_bottom_at": "Γ", "least_direct_gap_eV": 6.04, "least_direct_gap_at": "Γ", "band_gap_with_spin_orbit_eV": 5.95}, "measured": ["Measured: band gap 6.5 eV.", "Measured: optical gap 6.5 eV (onset of fundamental absorption in VUV spectra)."], "ground_state": {"method": "r²SCAN", "program": "dft", "energy_above_hull_meV_per_atom": 0, "band_gap_eV": 4.92, "magnetic_order": "none"}, "notes_on_the_results": {"notes": ["Spin–orbit coupling doesn't change the gap in r²SCAN on this structure, and so is taken not to change HSE06's."], "on_the_method": {"known_error": "In our tests on crystals other than halides to which it gave 4 to 6 eV, HSE06 missed 14 measured band gaps by 0.4 eV on average, nearly always too narrow, and 28 edges of absorption by as much, either way."}}, "run_times": {"this_property": ["HSE06 single point with band energies (28 atoms, 16 k-points, bands at 1 k-point): 74 s on 16 vCPUs (AMD EPYC).", "r²SCAN+SOC single point with band energies (28 atoms, 24 k-points, with a search for the band edges): 12 min on 16 vCPUs (AMD EPYC).", "Together these used 3.5 vCPU-hours.", "Of these, the runs added for a study of the band edges with spin–orbit coupling used 3.1 vCPU-hours."]}}